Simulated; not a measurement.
{"formula": "ScF3", "space_group": "Pm-3m", "property": "band gap under pressure", "method": {"name": "r²SCAN, from cells of slightly less and more volume with the shape and atoms relaxed, at 0 K", "program": "dft", "known_error": "In our tests of r²SCAN on nine mostly stiff crystals without moments, the gap's dE/d ln V was on average 1.0 eV from the measured one and its dE/dP 7 meV per GPa, though a soft crystal's error per GPa can be many times that."}, "notes": ["The remaining notes are on the crystal's structure and ground state.", "The gap of a halide in r²SCAN is typically 25 to 35% too narrow, by our tests."], "structure": {"cell": {"a": 4.03}, "sites": [["Sc", "1a", 0, 0, 0], ["F", "3d", 0.5, 0, 0]], "relaxed_in": "r²SCAN", "starting_structure": "a measured one from the Crystallography Open Database"}, "values": {"gap_slope_with_pressure_meV_per_GPa": 57.1, "gap_slope_with_log_volume_eV": -5.63, "least_direct_gap_slope_with_log_volume_eV": -5.83, "hydrostatic_bulk_modulus_GPa": 98.6}, "measured": ["The measured bulk modulus is 61 ± 3 GPa, at about 298 K, by high-pressure x-ray diffraction, on a powder (Baxter, thesis, 2020).", "A bulk modulus that is fitted to volumes under pressure depends on how fast the fit lets it rise with pressure, and can be off by several per cent. At room temperature it also tends to lie below its value at 0 K.", "Measured: bulk modulus 60 GPa (powder, high-pressure diffraction in silicone oil).", "Measured: bulk modulus 61 GPa (290 K, neutron powder diffraction)."], "ground_state": {"method": "r²SCAN", "program": "dft", "energy_above_hull_meV_per_atom": 0, "band_gap_eV": 6.98, "magnetic_order": "none"}, "notes_on_the_results": {"notes": ["With 2% less and more volume (steps of 0.02 in ln V), and the shape and atoms relaxed, the pressure changes by +2.06 and −1.89 GPa, which is a bulk modulus of 98.6 GPa.", "The r²SCAN gap changes by +112 meV when squeezed and by −113 meV when stretched, so dE/d ln V is −5.63 eV and dE/dP is 57.1 meV per GPa.", "The least direct gap changes by +116 meV when squeezed and by −118 meV when stretched, so its dE/d ln V is −5.83 eV and its dE/dP is 59.1 meV per GPa."]}, "run_times": {"this_property": ["r²SCAN relaxation in a fixed cell, 3 runs (4 atoms, 9×9×9 k-mesh, 1 step): 4 s each on 4 vCPUs (AMD EPYC), summing to 12 s.", "r²SCAN single point with band energies, 3 runs (4 atoms, 128 k-points): from 3 s (bands at 37 k-points) to 3 s (bands at 20 k-points) on 4 vCPUs (AMD EPYC), summing to 9 s.", "Together these used 84 vCPU-seconds."]}}